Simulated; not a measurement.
{"series": "Knocking atoms off bare Si(100), with buckled dimers (p(2×2)), then modified (added F: 8 in the cell, or 6.8 per nm²), along the normal", "what_changes": "the kicked atoms", "about": "These values are gathered from the members' own records, and the series may have further members that aren't given here. A pair of members is compared in the methods that have both. The methods disagree on it if two put it in opposite orders, each by more than any stated margin, and it's otherwise too close to tell if one is within that margin. Signs are counted likewise. A percentage is null where the mean size is within the margin. Agreement between methods doesn't show that they're right.", "quantities": [{"quantity": "the least kick that takes it off, in eV", "methods_and_checks": ["Molecular dynamics in r²SCAN in VASP, on few k-points, with each threshold found to within 3%. Where surfaces are compared, each has one site, chosen for its few bonds to the host, and beside a foreign atom if any is. It needn't be the easiest site. A group's atoms all get the same velocity, and the threshold for a recoil of just one of them could be quite different. A sample was searched again in other functionals. Three thresholds in r²SCAN were checked against electron-beam damage. A threshold's largest part is the energy to free an atom, which was checked by 24 elements' cohesive energies, without zero-point or spin–orbit terms. In r²SCAN those are a mean of 0.36 eV (6%) off, and the differences between elements 0.51 eV (25%), of which 94% have the right sign. The three thresholds meet the marks that were set beforehand, but those differences miss theirs, of 20%, so a comparison between elemental solids is rough."], "members": [{"member": "F from atom 42, with 1 bond to Si", "r²SCAN": 6.79}, {"member": "SiF from atom 40, with 3 bonds to Si", "r²SCAN": 8.17}]}, {"quantity": "the frozen removal energy, in eV", "methods_and_checks": ["In VASP, on few k-points. The energy to take the kicked atoms far away with every atom frozen, theirs and the slab's, as single points on the r²SCAN structure. The slab and the free atoms are each neutral, and each the lowest that a few starting spins led to. The other methods start from r²SCAN's electronic states, and only rVV10 has long-range dispersion. Nothing relaxes, so it's more than a desorption energy. It can't be measured."], "members": [{"member": "F from atom 42, with 1 bond to Si", "r²SCAN": 5.72, "r²SCAN+rVV10": 5.76, "PBEsol": 6.09, "RPBE": 5.5, "HSE06": 5.61}, {"member": "SiF from atom 40, with 3 bonds to Si", "r²SCAN": 6.28, "r²SCAN+rVV10": 6.45, "PBEsol": 6.13, "RPBE": 5.46, "HSE06": 6.42}], "agreement": {"margin": 0.1, "all methods": {"on_each_member's_sign": {"agree": 2, "disagree": 0}, "on_each_pair's_order": {"agree": 0, "disagree": 0, "too_close_to_tell": 1}}, "r²SCAN+rVV10 against r²SCAN": {"on_each_member's_sign": {"agree": 2, "disagree": 0}, "on_each_pair's_order": {"agree": 1, "disagree": 0}, "mean_difference": 0.105, "mean_absolute_difference_as_percent_of_the_mean_size": 1.7, "mean_absolute_difference_in_changes_between_members_as_percent_of_their_mean_size": 23.2}, "PBEsol against r²SCAN": {"on_each_member's_sign": {"agree": 2, "disagree": 0}, "on_each_pair's_order": {"agree": 0, "disagree": 0, "too_close_to_tell": 1}, "mean_difference": 0.11, "mean_absolute_difference_as_percent_of_the_mean_size": 4.3, "mean_absolute_difference_in_changes_between_members_as_percent_of_their_mean_size": 92.9}, "RPBE against r²SCAN": {"on_each_member's_sign": {"agree": 2, "disagree": 0}, "on_each_pair's_order": {"agree": 0, "disagree": 0, "too_close_to_tell": 1}, "mean_difference": -0.52, "mean_absolute_difference_as_percent_of_the_mean_size": 8.7, "mean_absolute_difference_in_changes_between_members_as_percent_of_their_mean_size": 107.1}, "HSE06 against r²SCAN": {"on_each_member's_sign": {"agree": 2, "disagree": 0}, "on_each_pair's_order": {"agree": 1, "disagree": 0}, "mean_difference": 0.015, "mean_absolute_difference_as_percent_of_the_mean_size": 2.1, "mean_absolute_difference_in_changes_between_members_as_percent_of_their_mean_size": 44.6}}}]}